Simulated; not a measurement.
{"property": "XPS core-level shifts at a defect", "host": "Hf₀.₅Zr₀.₅O₂ in hafnia's polar orthorhombic form, with Hf and Zr in alternate (001) planes", "formula": "HfZrO4", "space_group": "Pc", "defect": "Si on a site of Hf next to Ta on a site of Hf", "symbol": "Si_Hf–Ta_Hf(-1)", "charge": -1, "series": ["Core-level shifts of Si in Hf₀.₅Zr₀.₅O₂ in hafnia's polar orthorhombic form, with Hf and Zr in alternate (001) planes", "Core-level shifts of Ta in Hf₀.₅Zr₀.₅O₂ in hafnia's polar orthorhombic form, with Hf and Zr in alternate (001) planes", "Core-level shifts of the host's atoms around a guest on a site of Hf next to Ta on a site of Hf in Hf₀.₅Zr₀.₅O₂ in hafnia's polar orthorhombic form, with Hf and Zr in alternate (001) planes"], "method": "Every value is calculated by DFT, and not measured, in the plane-wave PAW program VASP 6.6.1. The cell has 144 sites, on a lattice from r²SCAN in our DFT code, with one mean-value k-point, a cutoff of 410 eV and the PAW files Hf_sv_GW, O, Si_GW, Ta_pv and Zr_sv. The start is the lowest state of this charge in an earlier search of many sites, shapes and spins, in r²SCAN and HSE06. Its relaxation is in the meta-GGA r²SCAN, as a closed shell. That state's bonds, charges and core levels are used to choose at most three atoms, within 5.5 Å of the defect. On that structure, r²SCAN, the screened hybrid HSE06 and the GGA PBEsol give each one's binding energy as the difference of two total energies (ΔSCF), without and with a whole core hole. Its electron leaves the cell, the valence electrons relax, and the atoms and the other core electrons are held. The hole has no spin, and there is no spin–orbit coupling. Such an energy holds a constant of the PAW file, so only its shift is given, from a reference in the same supercell. Our own code aligns each cell with the perfect one by its far atoms' core levels, and takes out the potential of a charged defect's images, as Kumagai and Oba's point charges (Phys. Rev. B 89, 195205) in the crystal's calculated static permittivity. Bader charges are from critic2, with the smooth valence density summed in the whole density's basins, so they can differ from all-electron ones. The warm-ups start from neutral atoms' density, which in a charged cell draws a harmless warning from VASP's mixer (BRMIX).", "definitions": "A positive shift is to a higher binding energy. It's that between two peaks of one sample, with one Fermi level, in the limit of few defects. A defect that moves the Fermi level also moves all the peaks together, which isn't counted. A charged defect's own potential is counted, with no screening by free carriers or by a nearby defect of the other sign. The initial-state part is from the Kohn–Sham core level in the ground state, and the screening part is the rest, which is negative where the electrons screen the hole better than at the reference. The final state is the one that an SCF with a closed shell reached, and there are no satellites, widths or intensities. Few atoms lie beside a dilute defect, so a shift doesn't show that its peak could be seen. A small v is a vacancy.", "lab_check": "This method missed its lab check, whose mark was a mean miss of 25%. On 36 shifts of a host's atom with one or two known bonds changed, r²SCAN's mean miss was 0.63 eV, or 56% of the measured shifts' mean size (59% in HSE06 and 52% in PBEsol). Of the 34 that were measured at 0.3 eV or more, it gave 33 the right sign and 1 almost no shift, but it gave the smaller shift of Si–H in silicon the wrong sign. All are lines of O, C, Si, Ge or As, so no metal's line was checked, and none was measured at a lone defect in a bulk crystal. They are of the same bond at a surface, at an interface or in a film, where its strain, screening and charge differ. Our shift was too large in 13 of the 14 where our defect was charged (mostly O–H), and too small in 15 of the 22 where it was neutral. On 6 shifts between two forms of a guest, mostly in heavily doped or implanted samples, r²SCAN's mean miss was 2.55 eV (89%), with every sign right. Most of that miss is from two shifts in SiO₂ between forms of opposite charge, which it made about 2.5 times too large.", "known_error": "In our tests in r²SCAN, a cell about twice as large moved 35 shifts at 16 charged defects by a mean 0.02 eV (1.5% of their mean size) and at most 0.08, and 12 shifts at 6 neutral ones by a mean 0.04 eV (6%) and at most 0.15, at a deep defect in silicon. A cutoff of 600 eV with harder PAW files for the light elements moved 20 shifts by a mean 0.01 eV (0.7%). Like atoms' core levels in the perfect cells differ by up to 0.04 eV, and mostly by under 0.01, so a shift of under 0.1 eV means little. Searching 61 defects again, with three times the random moves, found a lower state at 7 of their 183 stable charges (4%).", "notes": ["In our tests on a few gas molecules, the frozen core of this PAW file for Si made Si 2p shifts about 10% larger than all-electron ΔSCF's in PySCF with bonds to F or Cl, and about 20% with bonds to O.", "In our test on one pair of gas molecules, the frozen core of this PAW file for Ta made the Ta 4f shift 16% larger than all-electron ΔSCF's in PySCF."], "lines": [{"line": "Si 2p", "atom": "Si1", "which": "the defect's own Si", "neighbours_in_r²SCAN": "3 O at 1.73 to 1.79 Å", "Bader_charge_in_r²SCAN_e": 1.92, "against": "the line of Si_Hf(0) in the same crystal", "shift_eV": {"r²SCAN": -2.89, "HSE06": -2.95, "PBEsol": -2.52}, "agreement_between_methods": "The three methods agree on the sign. They span 0.43 eV, or 15% of their mean size.", "parts_in_r²SCAN_eV": {"initial_state": -2.06, "screening": -0.83}, "alignment_and_images_included_in_r²SCAN_eV": -0.2, "reference_sites_in_r²SCAN": [{"neighbours": "4 O at 1.62 to 1.71 Å and 1 Zr at 2.93 Å", "Bader_charge_e": 3.17}]}, {"line": "Ta 4f", "atom": "Ta2", "which": "the defect's own Ta", "neighbours_in_r²SCAN": "7 O at 1.93 to 2.19 Å", "Bader_charge_in_r²SCAN_e": 2.89, "against": "the line of Ta_Hf(+1) in the same crystal", "note": "With the hole the far atoms feel only part of the charge that they do of a hole in the perfect crystal (52% in r²SCAN and 56% in PBEsol). So some charge may have fallen towards that hole, or another final state may lie close by, and this shift is less sure.", "shift_eV": {"r²SCAN": -1.37, "PBEsol": -1.27}, "no_value": {"HSE06": "With the core hole, the far atoms feel about half of the usual charge or less, by a rough test of ours. So unless a filled defect level is only polarised, the valence band may have given the defect much of an electron, leaving a hole spread over the cell, whose energy this cell can't give."}, "agreement_between_methods": "The two methods agree on the sign. They span 0.10 eV, or 8% of their mean size.", "parts_in_r²SCAN_eV": {"initial_state": -0.87, "screening": -0.5}, "alignment_and_images_included_in_r²SCAN_eV": -0.34, "reference_sites_in_r²SCAN": [{"neighbours": "7 O at 1.93 to 2.21 Å", "Bader_charge_e": 2.94}]}, {"line": "O 1s", "atom": "O6", "which": "the O whose bonds the defect changes most, or one of several such, which is on or near a site of its own, 1.9 Å from the nearest part of the defect", "neighbours_in_r²SCAN": "1 Ta at 1.93 Å, 2 Zr at 2.12 to 2.22 Å and 1 O at 2.44 Å", "Bader_charge_in_r²SCAN_e": -1.26, "against": "the line of O on the same kind of site in the perfect crystal", "shift_eV": {"r²SCAN": -0.65, "HSE06": -0.67, "PBEsol": -0.61}, "shift_from_the_mean_line_of_all_its_sites_eV": {"r²SCAN": -0.42, "HSE06": -0.42, "PBEsol": -0.38}, "agreement_between_methods": "The three methods agree on the sign. They span 0.06 eV, or 9% of their mean size.", "parts_in_r²SCAN_eV": {"initial_state": -0.4, "screening": -0.25}, "alignment_and_images_included_in_r²SCAN_eV": -0.25, "reference_sites_in_r²SCAN": [{"share": 0.25, "neighbours": "2 Hf at 2.12 to 2.24 Å and 2 Zr at 2.15 to 2.26 Å", "Bader_charge_e": -1.34, "shift_from_the_mean_eV": 0.21}, {"is_this_atom's": true, "share": 0.25, "neighbours": "2 Hf at 2.13 to 2.25 Å and 2 Zr at 2.13 to 2.26 Å", "Bader_charge_e": -1.34, "shift_from_the_mean_eV": 0.23}, {"share": 0.25, "neighbours": "2 Hf at 2.04 to 2.13 Å and 1 Zr at 2.17 Å", "Bader_charge_e": -1.32, "shift_from_the_mean_eV": -0.22}, {"share": 0.25, "neighbours": "2 Zr at 2.04 to 2.16 Å and 1 Hf at 2.13 Å", "Bader_charge_e": -1.32, "shift_from_the_mean_eV": -0.22}]}], "structure_in_r²SCAN": {"shape": "One Si lies 0.49 Å from a 7-fold site of Hf, with 3 O at 1.73 to 1.79 Å. One Ta lies on a 7-fold site of Hf, with 7 O at 1.93 to 2.19 Å. Those two atoms are 3.77 Å apart.", "largest_force_eV_per_Å": 0.02, "triplet_above_the_closed_shell_at_this_structure_and_k_point_eV": 1.19, "nearest_and_most_shifted_atoms": {"columns": "atom, x, y and z (Å from the defect's middle), Bader charge (e), and initial-state shift (eV; Hf 4f, O 1s, Si 2p, Ta 4f and Zr 3d) from its own site in the perfect crystal, or for one of the defect's own atoms from its reference", "rows": ["Si1 -1.254 1.404 -0.034 +1.92 -2.06", "Ta2 1.254 -1.404 0.034 +2.89 -0.87", "O3 -2.215 2.731 -0.578 -1.49 +0.15", "O4 0.311 1.980 -0.652 -1.48 +0.27", "O5 -0.910 1.942 1.638 -1.47 +0.19", "O6 0.067 -0.850 -1.380 -1.26 -0.40", "O7 -0.053 -0.551 1.263 -1.26 -0.11", "O8 0.430 -3.164 -0.454 -1.29 +0.00", "O9 2.939 -2.396 -0.664 -1.31 +0.19", "O10 1.768 -2.426 1.841 -1.31 -0.11", "O11 2.345 0.001 -1.164 -1.32 -0.09", "O12 2.482 -0.085 1.280 -1.33 +0.08", "O13 -2.960 -0.083 1.363 -1.28 -0.69", "O14 -3.303 -0.305 -1.373 -1.27 -0.73", "O15 -3.555 2.684 1.888 -1.32 -0.14", "Zr16 0.859 0.915 -2.468 +2.66 -0.03", "Hf17 -4.103 -1.387 0.096 +2.65 -0.50", "Zr18 -4.414 0.948 -2.492 +2.66 -0.37", "Zr19 -4.386 0.931 2.562 +2.65 -0.26", "O20 -5.781 -0.370 -1.188 -1.32 -0.32"]}, "references": {"Si_Hf(0)": "One Si lies between the sites, with 4 O at 1.62 to 1.71 Å and 1 Zr at 2.93 Å. A 7-fold site of Hf is empty, 1.30 Å from the Si.", "Ta_Hf(+1)": "One Ta lies on a 7-fold site of Hf, with 7 O at 1.93 to 2.21 Å."}, "primitive_cell_Å": ["0.0000 5.0511 0.0000", "-0.0077 0.0000 5.0781", "5.2654 0.0000 -0.0080"], "supercell_matrix": [[-2, 1, -1], [1, -2, -1], [-1, -2, 1]], "nearest_image_Å": 12.5}, "run_times": ["r²SCAN relaxation in VASP, with core levels and a triplet's single point, 3 runs (144 atoms): 950 to 1,507 s each on 16 vCPUs (AMD EPYC, Intel Xeon).", "r²SCAN relaxation of the perfect cell in VASP, with core levels (144 atoms): 748 s on 16 vCPUs (AMD EPYC).", "r²SCAN single point in VASP, and its Bader charges in critic2, 4 runs (144 atoms): 155 to 354 s each on 16 vCPUs (AMD EPYC, Intel Xeon).", "r²SCAN single points without a core hole and with each, in VASP, from a semilocal warm-up, 4 runs (144 atoms): 381 to 1,229 s each on 16 vCPUs (AMD EPYC, Intel Xeon).", "HSE06 single point without a core hole, in VASP, from a semilocal warm-up, 4 runs (144 atoms): 1,156 to 1,345 s each on 16 vCPUs (AMD EPYC, Intel Xeon).", "HSE06 single point with a core hole, in VASP, from a semilocal warm-up, 9 runs (144 atoms): 953 to 1,686 s each on 16 vCPUs (AMD EPYC, Intel Xeon).", "PBEsol single points without a core hole and with each, in VASP, from a semilocal warm-up, 4 runs (144 atoms): 263 to 613 s each on 16 vCPUs (AMD EPYC, Intel Xeon).", "PBEsol single point without a core hole, in VASP, from a semilocal warm-up (144 atoms): 122 s on 16 vCPUs (AMD EPYC)."]}